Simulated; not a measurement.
{"formula": "Ba3MgTa2O9", "space_group": "P-3m1", "property": "point defect", "of": {"defect": "Ta on Mg's site"}, "method": {"name": "r²SCAN supercell at one k-point, searched from several starting structures in PBEsol, relaxed in VASP, given its energies by single points in our DFT code, corrected for its size, and set against HSE06's band edges", "program": "VASP 6.6.1 for the supercells' structures, with our DFT code for their energies, our DFT code for the band edges and the permittivity, and pydefect 0.10.1 for the correction", "known_error": "This sort of defect wasn't checked systematically, but donors' levels deeper than 0.1 eV were 0.4 eV from measured ones on average, and anion vacancies' 0.6 eV; formation energies were 0.5 eV off for Schottky and Frenkel pairs, nearly all in halides, and a like calculation of neutral oxygen vacancies was 0.8 eV off. All those tests but the oxygen vacancies' had VASP's energies for the supercells, and not our DFT code's. The cells weren't relaxed again in our DFT code, which would usually change the energies only slightly."}, "notes": ["Charges from +3 to −3 were calculated, in a supercell of 90 atoms whose images lie 10.0 Å apart. There, at one mean-value k-point, away from Γ, VASP relaxed 24 defect structures with PBEsol, and then, with r²SCAN, the best at each charge that the defect held. A relaxation stops, often at its first step in the second functional, once it is predicted to gain under 4 meV more in the first or 8 meV in the second, and that gain is counted. One that runs out of steps may have up to 50 meV left. The size correction (after Kumagai and Oba) uses a static permittivity of 23 to 30 by axis.", "Where Ta has a partly filled d or f shell, its levels are less sure, since r²SCAN misplaces such a shell.", "Each charge's spin was chosen at a k-point that splits degenerate levels, and in PBEsol unless another came close there, so a higher one may be the true one. Only the nearest neighbours are listed, so longer bonds may be left out. In such a compound of Ta, HSE06's gap may be too wide as well as too narrow, and the levels' depths err with it. The edges' error also passes into the formation energies of charged states, and of those with a shallow or localised carrier.", "The remaining notes are on the crystal's structure and ground state.", "In a wide-gap oxide of Ti, V, Nb, Ta, Mo or W, the gap in r²SCAN is typically 0 to 15% below the measured edge of absorption, by our tests."], "caution": "Some of these results are doubtful; see the notes after them.", "structure": {"cell": {"a": 5.781, "c": 7.103}, "sites": [["Ba", "1a", 0, 0, 0], ["Ba", "2d", "1/3", "2/3", 0.3363], ["Mg", "1b", 0, 0, 0.5], ["Ta", "2d", "1/3", "2/3", 0.823], ["O", "3e", 0.5, 0, 0], ["O", "6i", 0.1719, 0.8281, 0.6752]], "relaxed_in": "r²SCAN", "starting_structure": "a measured one from the Crystallography Open Database"}, "values": {"host_band_gap_eV": 4.86, "stable_charges": [3, 2], "further_charges_may_be_stable": true, "transition_levels": [{"charges": "+3/+2", "above_valence_band_eV": null, "below_conduction_band_eV": null}], "formation_energy_with_fermi_level_at_valence_band_top_eV": {"+3": -12.04, "+2": null}, "formation_energy_with_fermi_level_in_mid_gap_eV": -4.75, "growth_for_these_energies": {"favours_the_defect": "most", "chemical_potentials_from_elements_at_0_K_eV": {"Ta": 0.0, "Mg": -1.93}, "in_equilibrium_with": ["elemental Ta", "solid Ba₅Ta₄O₁₅ from the Materials Project"]}, "opposite_growth": {"chemical_potentials_from_elements_at_0_K_eV": {"Ta": -10.83, "Mg": -4.85}, "in_equilibrium_with": ["O₂ gas at 1000 K and 1 bar", "solid MgO from the Materials Project", "solid BaO from the Materials Project"], "adds_to_formation_energy_eV": 7.91}, "unpaired_electrons": {"+3": 0, "+2": 1}}, "ground_state": {"method": "r²SCAN", "program": "our DFT code", "energy_above_hull_meV_per_atom": 0, "magnetic_order": "none"}, "notes_on_the_results": {"notes": ["Aligned by the mean electrostatic potential, HSE06's valence-band top lies 0.75 eV below r²SCAN's, and its conduction-band bottom 0.28 eV above r²SCAN's, whose gap is 3.83 eV with the supercell's settings. These values leave out spin–orbit coupling, which narrows the ground state's gap by 0.09 eV. Unless it is said below, a deep level stays put while those edges move, so its depth changes by that edge's shift.", "The formation energies and levels are from single points in our DFT code with r²SCAN, at the same k-point, on the structures that VASP relaxed: the perfect cell's and the defect's at charges of +3, +2, +1, 0, −1, −2 and −3, and also as the trapped electron distorts it. The elements' energies are our DFT code's too, as the chemical potentials are. The structures, the spins, the orbitals that decide which states count and the relaxation that follows a capture are VASP's. So are r²SCAN's own gap and band edges above.", "The charges' crossing (+3/0) lies 4.33 eV above the valence-band top.", "At a charge of +3, it has 6 O at 2.01 Å, where Mg had 6 O at 2.12 Å. At a charge of 0, with three unpaired electrons and 33% of the atoms' spin on one Ta, it has 6 O at 2.06 Å, where Mg had 6 O at 2.12 Å. At a charge of +2 the defect has the localised electron. 53% of its orbital is on one Ta, with 6% on another Ta nearby. The first Ta's 6 bonds to O, of 2.01 Å, change by between −0.01 and +0.06 Å.", "The following capture's numbers are only for information, and aren't settled, since the energy of one of its two charges isn't. At a charge of +2 the defect can capture a hole from the valence-band top, which frees 4.08 eV. The atoms then move, by 1.1 amu^½ Å in mass-weighted distance, and give 0.78 eV to phonons, so the emission peaks at 3.30 eV. Of that relaxation, 0.39 eV is the correction for the cell's size, mostly for the ions' polarisation beyond it. The motion and its forces are only those within the cell. By the forces that set off that motion, the phonons' mean energy is 82 meV, and so the Huang–Rhys factor is 9.5. That makes the band 0.59 eV wide at half its height in the cold, and 0.62 eV at 300 K. The two states' parabolas cross 3.5 eV up, which is the classical barrier to capture without light. Any error in HSE06's gap passes into these energies.", "At a charge of +2 the electron is loosely trapped. In our tests such ones came out up to 1.1 eV deeper than in HSE06, so that charge's energy and levels aren't settled. Whether a charge more negative than +2 is stable isn't known, since that turns on an energy that this method can't give.", "These numbers aren't settled, and are only for information. With the Fermi level at the valence-band top, the formation energy came out at −7.96 eV at a charge of +2, −3.41 eV at +1 and 0.96 eV at 0. A localised carrier's energy is from an orbital of the distorted cell without it, and moves with its band edge from r²SCAN to HSE06. Counted from the valence-band top, the runs put the level (+3/+2) at 4.08 eV and the level (+2/0) at 4.46 eV.", "O₂ is taken as no richer than at 1000 K and 1 bar, and all else is at 0 K. With the Fermi level less than 4.01 eV above the valence-band top its energy is below zero, so it would form until it had pushed the Fermi level back."]}, "run_times": {"this_property": ["Our DFT code, r²SCAN single point (15 atoms, 4×4×4 k-mesh): 9 s on 4 vCPUs (AMD EPYC).", "Our DFT code, HSE06 single point with band energies (15 atoms, 36 k-points, bands at 1 k-point): 26 s on 16 vCPUs (AMD EPYC).", "Our DFT code, r²SCAN single point with band energies (15 atoms, 100 k-points, bands at 4 k-points): 12 s on 4 vCPUs (AMD EPYC).", "Our DFT code, r²SCAN DFPT Γ-point phonons, permittivity and Born charges with their ground state (15 atoms, 4×4×4 k-mesh, further k-points of its own for the field's response): 30 s on 16 vCPUs (AMD EPYC).", "pydefect, finite-size charge corrections, 32 runs: 2 to 6 s each on 4 vCPUs, summing to 84 s.", "Our DFT code, r²SCAN single point, 9 runs (90 atoms, 1 k-point): from 24 s (charged cell) to 71 s (spin-polarised) on 4 vCPUs (Intel Xeon), summing to 7.2 min.", "Our DFT code, r²SCAN single point with band energies (15 atoms, 100 k-points, bands at 16 k-points): 11 s on 4 vCPUs (Intel Xeon).", "Its runs, timed or not, include those on the perfect crystal, and any on an element, but not those behind its hull of competing phases."]}}